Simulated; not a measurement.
{"formula": "Ba2FePtO6", "space_group": "Fm-3m", "property": "plasma frequency and Fermi velocity", "method": {"name": "r²SCAN+U (U = 2.5 eV on Fe)", "program": "The DFT code and BoltzTraP2 26.3.1", "known_error": "In our tests on 28 metals, its plasma frequencies missed the measured ones by 13% in the median and were mostly too high, most of all in the magnets Fe and FeSn, at 1.7 and 2.6 times the measured."}, "notes": ["BoltzTraP2 interpolated the bands from 145 irreducible k-points. The sums over the Fermi surface are at 300 K, without spin–orbit coupling. The plasma frequency is Drude's, unscreened. All electrons are taken to have one mean free path λ, which isn't calculated. Correlations that make electrons heavier are left out.", "These figures depend on the U, and this method can leave a real Mott insulator metallic.", "These are the figures of the magnetic order that is given, and can change much with that order.", "The remaining notes are on the crystal's structure and ground state.", "The magnetic orders were compared without spin–orbit coupling, which is strong on Pt, and can change which is lowest.", "r²SCAN+U can choose the wrong magnetic order, or give one to a crystal that really has none."], "caution": "The crystal's structure or ground state is in some doubt; see the notes after the results.", "values": {"plasma_frequency_eV": 1.91, "rms_fermi_velocity_1e5_m_per_s": 2.37, "resistivity_times_mean_free_path_1e-16_ohm_m2": 32.9, "spin_polarisation_of_current_percent": -100}, "structure": {"cell": {"a": 8.051}, "sites": [["Ba", "8c", 0.25, 0.25, 0.25], ["Fe", "4a", 0, 0, 0], ["Pt", "4b", 0.5, 0.5, 0.5], ["O", "24e", 0.2515, 0, 0]], "relaxed_in": "r²SCAN+U (U = 2.5 eV on Fe)", "starting_structure": "a calculated one from the Alexandria database"}, "ground_state": {"method": "r²SCAN+U", "program": "dft", "energy_above_hull_meV_per_atom": 18, "magnetic_order": "ferromagnetic"}, "notes_on_the_results": {"notes": ["The mean plasma frequency is 0.00 eV for the majority spin and 1.91 eV for the minority spin, which add in squares. In these sums the two spins have 0.00 and 0.32 states per eV and atom. With one relaxation time, the current's spin polarisation is 100%, in favour of the minority spin.", "The remaining notes are on the crystal's structure and ground state.", "Another structure of this formula, one from Alexandria in space group R-3m, lies 8 meV per atom below the crystal.", "The Pt ions lie on a symmetry axis and, by a rough count from the net moment, may have their d level partly filled. Uniform strains that split it led to no clearly lower state, but no run started from a Jahn–Teller distortion that alternates from ion to ion. So r²SCAN+U could have missed a gap that needs such a distortion, or an order of the orbitals or charges.", "The crystal comes out as a metal with its U, which suits insulators: a U favours moments, and an order of charges or orbitals that would open a gap can be missed."]}, "run_times": {"this_property": ["r²SCAN+U single point with band energies (10 atoms, 864 k-points, bands at 29 k-points, spin-polarised): 31 s on 4 vCPUs (AMD EPYC).", "r²SCAN+U single point with band energies, 4 runs (10 atoms, 864 k-points, spin-polarised): from 14 s (bands at 72 k-points) to 24 s (bands at 320 k-points) on 16 vCPUs (AMD EPYC), summing to 76 s.", "BoltzTraP2, band interpolation and Boltzmann transport, 3 runs (10 atoms, 6 bands): from 5 s (29 irreducible k-points) to 5 s (145 irreducible k-points) on 4 vCPUs (AMD EPYC), summing to 15 s.", "Together these used 23 vCPU-minutes."]}}